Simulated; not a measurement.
{"formula": "SrHo2CuO5", "space_group": "Pnma", "property": "magnetic ordering temperature, exchange couplings and magnons", "method": {"name": "r²SCAN+U (U = 3 eV on Cu) fit to collinear orders' energies, with a classical Monte Carlo", "program": "Our DFT code and UppASD 6.0.2", "known_error": "Our tests had too few crystals with such spins to give its error."}, "notes": ["The couplings are from the energies of collinear orders, with the relaxed crystal held. 15 runs were made, in cells of up to 72 atoms. The k-meshes have 12 to 24 points.", "The magnons are from linear spin-wave theory without anisotropy.", "Without a U, this fit gave KCuF₃ five times its measured temperature, so with spins on Cu its temperatures may be far too high.", "The Curie–Weiss temperature is much rougher than an ordering temperature, and can have the wrong sign where couplings compete.", "A coupling's neighbours are the number of such pairs that an atom of its first site has, on average.", "With the same couplings, quantum spins S would have mean-field and Curie–Weiss temperatures (S + 1)/S times as large as these classical ones.", "With a U the couplings and magnons may still be too strong. Classical spins order too low, which can hide that in the temperature.", "The remaining notes are on the crystal's structure and ground state.", "Ho is calculated as trivalent, with its 4f electrons held in the core, so their moment and levels are left out. Its PAW file is pslibrary's, regenerated with an added f projector that was set by agreement with VASP.", "In our tests on ten oxides and oxychlorides of divalent Cu, the gap in r²SCAN with a U missed measured ones by 0.4 eV on average, and was from 1.0 too narrow to 0.4 too wide.", "r²SCAN+U can choose the wrong magnetic order, or give one to a crystal that really has none."], "values": {"neel_temperature_without_4f_moments_K": null, "mean_field_temperature_without_4f_moments_K": 28, "curie_weiss_temperature_without_4f_moments_K": -31, "model_keeps_the_order": true, "magnon_bandwidth_meV": 15, "fastest_magnon_speed_km_per_s": 12, "slowest_magnon_speed_km_per_s": 1.4, "mean_spins_with_what_they_induce_μB": {"Cu": 1.0}, "chief_couplings": [{"pair": "Cu–Cu", "distance_Å": 4.96, "neighbours": 4, "spins": "half opposed", "J_meV": 0.04}, {"pair": "Cu–Cu", "distance_Å": 5.58, "neighbours": 2, "spins": "opposed", "J_meV": -0.64}, {"pair": "Cu–Cu", "distance_Å": 6.22, "neighbours": 2, "spins": "half opposed", "J_meV": -0.4}, {"pair": "Cu–Cu", "distance_Å": 7.05, "neighbours": 2, "spins": "opposed", "J_meV": -0.03}, {"pair": "Cu–Cu", "distance_Å": 8.19, "neighbours": 4, "spins": "opposed", "J_meV": -1.48}]}, "structure": {"cell": {"a": 11.949, "b": 5.578, "c": 7.049}, "sites": [["Sr", "4c", 0.0887, 0.25, 0.0797], ["Ho", "4c", 0.2124, 0.25, 0.6161], ["Ho", "4c", 0.4266, 0.25, 0.8955], ["Cu", "4c", 0.3382, 0.25, 0.2837], ["O", "4c", 0.4046, 0.25, 0.5749], ["O", "8d", 0.0665, 0.5072, 0.6662], ["O", "8d", 0.2244, 0.0052, 0.3519]], "relaxed_in": "r²SCAN+U (U = 3 eV on Cu)", "starting_structure": "a measured one from the Crystallography Open Database"}, "ground_state": {"method": "r²SCAN+U", "program": "our DFT code", "energy_above_hull_meV_per_atom": 22, "magnetic_order_without_4f_moments": "antiferromagnetic"}, "notes_on_the_results": {"notes": ["They are fitted to E = −Σ J e·e over pairs of unit vectors, so a positive J favours parallel spins. There are 7 couplings, out to 8.2 Å, which take in those of longer bonds. Of the couplings, 2 are too small to tell from none, and taken as none. The fit misses the energies by 0.02 meV per spin, where those energies span 7.6 meV per spin. The 4f spins of Ho are left out, since those electrons are held in the core. So these results are for the other spins alone. In the real crystal the 4f spins couple to those, which can change the order, its temperature and its magnons, most where the other spins' own couplings are weak.", "All of one atom's couplings add up to: Cu +7.27 meV. In such a sum each counts as positive where it favours this order. In the model, parallel spins lie 7.6 meV per spin above this order, with the structure held.", "In the model this order is stable against every small turn, so no spiral, canting or other order lies lower.", "In a classical Monte Carlo (UppASD) it orders at 18 K, against 28 K in mean field. In one direction the order has next to no stiffness, so the Monte Carlo's figure depends much on the shape of the sample that was simulated, and isn't given as a value."]}, "run_times": {"this_property": ["Our DFT code, r²SCAN+U single point, 15 runs (spin-polarised): from 19 s (36 atoms, 24 k-points) to 62 s (72 atoms, 16 k-points) on 16 vCPUs (AMD EPYC), summing to 9.2 min.", "UppASD, classical Heisenberg Monte Carlo temperature scan with the model's ground state and spin waves (8 spins and 56 couplings per cell, supercells of some thousands of spins): 36 s on 16 vCPUs (AMD EPYC).", "Together these used 2.6 vCPU-hours."]}}